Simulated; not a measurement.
{"material": "amorphous In₉₂Sn₈ oxide", "family": "amorphous oxide semiconductors", "design": {"base": "In", "second": "Sn", "second_percent": 8, "third": null, "third_percent": 0, "fourth": null, "fourth_percent": 0}, "nominal_atomic_percent": {"In": 36.22, "O": 60.63, "Sn": 3.15}, "method": "One cell of this glass, which learned potentials quenched from the melt and DFT then relaxed. One cell's values scatter about the glass's. Springs kept the hot anions from pairing. So fast a quench leaves more disorder than a real glass has, and the composition may really crystallise or unmix. VASP then calculated the cells in r²SCAN+rVV10 at one k-point, without spin. A cell counts as relaxed if no force is over 0.15 eV/Å. A learned potential proposes how the ions follow a strain or a field, and directions in which it slides are pinned. That can leave one cell's modulus a fifth too high. The moduli are Voigt's averages, an upper bound. Neighbours are counted within 1.32 times the cation's usual distance to its three nearest anions, and their means are over the cations. The mean bond length averages each kind of bond's median. The formation energy is from the elements' crystals and molecules, whose runs had their own cutoff and k-meshes, with no correction. The electrons' responses are plain r²SCAN's. The spectrum is of independent electrons on a finer mesh, with the empty bands raised by HSE06's shift. Tauc's line is fitted where α is 30,000 to 200,000 per cm, and no gap is given where it ends well below the cells' lowest transitions. The index is at 633 nm, from ε∞ in a finite field, with that spectrum's dispersion.", "check_against_measurements": {"summary": "Against measurements on dense films and bulk glasses of oxides and oxynitrides, this method's mean error, and its root-mean-square error in a change, were: density 1% low and 5% (45 cases); Young's modulus 18% low and 21% (29 cases); index 1% high and 3% (34 cases); dielectric constant κ 3% low and 37% (76 cases); Tauc gap 13% low and 23% (31 cases, and 1 with no value). Over amorphous materials of all sorts, they were 1% high and 2% for 50 bond lengths, and 1% high and 13% for 53 coordination numbers. No formation energy or thermal conductivity was compared.", "properties": {"density": {"bar": "met", "least_change_taken_as_resolved": "12%"}, "Young's modulus": {"bar": "missed, with an error in a change of 21% (23% among films), against a bar of 11% and 64% for predicting no change", "least_change_taken_as_resolved": "26%"}, "refractive index": {"bar": "missed, with an error in a change of 4.1% among films, against a bar of 3.5% and 19% for predicting no change", "least_change_taken_as_resolved": "7%"}, "dielectric constant κ": {"bar": "missed, with an error in a change of 37% (45% among films), against a bar of 15% and 90% for predicting no change", "least_change_taken_as_resolved": "57%"}, "mean bond length": {"bar": "missed, with an error in a change of 2.7% among films, against a bar of 2% and 22% for predicting no change", "least_change_taken_as_resolved": "4%"}, "mean coordination number": {"bar": "missed, with an error in a change of 13% (15% among films), against a bar of 10% and 69% for predicting no change", "least_change_taken_as_resolved": "17%"}}}, "atoms_in_the_cell": {"In": 36, "O": 62, "Sn": 4}, "density_g_per_cm3": 6.791, "youngs_modulus_gpa": 116.652, "mean_coordination": 5.5, "mean_bond_length_angstrom": 2.145, "formation_energy_ev_per_atom": -1.78, "bulk_modulus_gpa": 115.51, "shear_modulus_gpa": 43.799, "failures": [], "structure_from_the_learned_potential": {"cubic_cell_side_angstrom": 11.124, "positions_angstrom": {"In": [[1.402, 0.247, 1.734], [10.521, 2.726, 7.659], [8.365, 6.349, 0.945], [0.136, 0.066, 9.696], [5.025, 3.58, 5.09], [4.995, 0.876, 1.085], [8.796, 0.119, 1.333], [4.868, 3.72, 0.071], [9.543, 8.778, 3.075], [10.353, 2.221, 4.266], [7.656, 3.001, 2.423], [9.193, 7.453, 6.653], [3.46, 9.673, 9.991], [0.259, 8.536, 0.36], [2.041, 1.658, 6.367], [2.566, 6.078, 0.266], [5.719, 6.644, 6.205], [7.94, 1.731, 10.114], [5.708, 9.159, 1.93], [2.09, 2.566, 9.714], [7.122, 4.667, 8.488], [8.391, 4.89, 4.848], [7.747, 1.822, 6.784], [0.796, 7.819, 8.297], [10.646, 5.462, 9.743], [10.907, 3.096, 0.827], [3.204, 9.128, 6.475], [2.512, 8.008, 3.372], [11.096, 5.556, 2.541], [7.352, 10.822, 4.199], [8.717, 8.962, 9.631], [3.626, 0.361, 3.946], [1.031, 5.543, 5.786], [3.463, 4.985, 8.021], [2.499, 3.412, 2.962], [10.286, 10.474, 6.311]], "O": [[9.843, 6.87, 8.57], [6.456, 7.44, 1.066], [3.315, 2.374, 4.734], [1.552, 4.381, 1.256], [9.25, 11.097, 10.359], [4.001, 1.761, 10.399], [9.612, 3.98, 3.251], [9.538, 0.805, 7.552], [1.464, 5.086, 3.866], [7.169, 4.981, 1.922], [6.873, 0.75, 8.552], [5.698, 2.719, 1.654], [6.519, 8.805, 9.514], [10.107, 6.027, 5.449], [6.941, 0.505, 0.432], [5.317, 5.963, 8.5], [10.813, 9.226, 9.414], [8.966, 2.318, 0.798], [0.863, 1.495, 0.001], [0.979, 6.886, 10.291], [2.349, 9.162, 8.305], [9.213, 3.041, 5.901], [4.206, 5.22, 6.106], [8.619, 1.15, 3.302], [7.735, 9.651, 2.44], [10.086, 5.097, 0.597], [4.296, 4.561, 3.307], [3.166, 1.447, 2.129], [9.311, 8.12, 0.318], [2.318, 10.055, 3.127], [0.167, 3.557, 9.54], [3.355, 2.719, 7.871], [10.635, 10.134, 1.857], [4.628, 5.65, 0.734], [5.27, 8.625, 6.612], [5.474, 10.924, 3.178], [0.852, 3.433, 6.31], [1.594, 5.923, 7.729], [6.961, 3.305, 4.433], [8.996, 9.564, 4.89], [7.418, 5.946, 10.155], [1.089, 1.255, 8.3], [0.335, 0.759, 5.3], [2.384, 7.59, 5.359], [1.633, 10.106, 11.068], [7.622, 5.867, 6.779], [6.632, 6.278, 4.333], [4.523, 7.705, 2.948], [4.436, 10.084, 0.625], [0.581, 2.126, 2.65], [5.947, 2.928, 7.047], [3.797, 7.616, 10.353], [3.12, 4.432, 10.027], [9.468, 6.811, 2.791], [6.173, 3.135, 9.71], [11.011, 8.589, 6.561], [1.33, 7.272, 1.818], [8.623, 3.181, 8.629], [3.224, 11.073, 5.911], [8.246, 9.174, 7.547], [4.561, 10.82, 8.442], [6.671, 0.112, 6.069]], "Sn": [[5.548, 5.956, 2.614], [5.709, 7.048, 10.269], [5.034, 1.739, 8.556], [6.35, 9.978, 7.738]]}}, "structure_relaxed_by_dft": {"cubic_cell_side_angstrom": 11.105, "positions_angstrom": {"In": [[1.396, 0.242, 1.729], [10.511, 2.735, 7.641], [8.343, 6.33, 0.954], [0.136, 0.064, 9.667], [5.012, 3.577, 5.082], [4.982, 0.859, 1.085], [8.775, 0.105, 1.327], [4.868, 3.713, 0.094], [9.546, 8.751, 3.078], [10.338, 2.224, 4.254], [7.641, 2.986, 2.432], [9.179, 7.466, 6.602], [3.455, 9.663, 9.975], [0.259, 8.521, 0.36], [2.047, 1.669, 6.357], [2.551, 6.062, 0.255], [5.705, 6.641, 6.195], [7.931, 1.728, 10.089], [5.706, 9.14, 1.938], [2.089, 2.568, 9.703], [7.115, 4.67, 8.468], [8.386, 4.893, 4.835], [7.733, 1.836, 6.742], [0.796, 7.805, 8.286], [10.582, 5.455, 9.719], [10.882, 3.087, 0.819], [3.185, 9.112, 6.454], [2.499, 7.995, 3.365], [11.069, 5.546, 2.542], [7.345, 10.781, 4.201], [8.701, 8.918, 9.608], [3.614, 0.363, 3.943], [1.061, 5.551, 5.773], [3.458, 4.97, 8.006], [2.495, 3.4, 2.944], [10.294, 10.461, 6.289]], "O": [[9.803, 6.87, 8.53], [6.448, 7.431, 1.065], [3.306, 2.377, 4.722], [1.553, 4.366, 1.238], [9.236, 11.074, 10.335], [3.998, 1.746, 10.384], [9.587, 3.971, 3.23], [9.524, 0.816, 7.513], [1.46, 5.061, 3.851], [7.137, 4.956, 1.914], [6.871, 0.758, 8.528], [5.691, 2.695, 1.666], [6.496, 8.786, 9.498], [10.113, 6.024, 5.428], [6.92, 0.484, 0.418], [5.305, 5.96, 8.486], [10.792, 9.207, 9.391], [8.941, 2.309, 0.796], [0.859, 1.491, 11.1], [0.955, 6.862, 10.275], [2.356, 9.141, 8.293], [9.211, 3.063, 5.889], [4.189, 5.221, 6.087], [8.61, 1.133, 3.313], [7.737, 9.621, 2.446], [10.061, 5.085, 0.599], [4.284, 4.55, 3.297], [3.157, 1.437, 2.118], [9.294, 8.097, 0.323], [2.277, 10.04, 3.16], [0.172, 3.563, 9.519], [3.355, 2.722, 7.855], [10.62, 10.115, 1.859], [4.614, 5.647, 0.737], [5.26, 8.621, 6.6], [5.463, 10.896, 3.192], [0.87, 3.447, 6.307], [1.606, 5.922, 7.723], [6.954, 3.283, 4.447], [8.979, 9.498, 4.91], [7.414, 5.945, 10.137], [1.097, 1.254, 8.279], [0.349, 0.772, 5.286], [2.384, 7.554, 5.349], [1.632, 10.088, 11.052], [7.611, 5.862, 6.756], [6.627, 6.275, 4.323], [4.513, 7.698, 2.958], [4.408, 10.044, 0.646], [0.579, 2.119, 2.638], [5.934, 2.937, 7.035], [3.776, 7.603, 10.339], [3.125, 4.421, 10.015], [9.427, 6.783, 2.806], [6.161, 3.146, 9.696], [11.026, 8.581, 6.534], [1.308, 7.257, 1.824], [8.62, 3.192, 8.621], [3.219, 11.06, 5.911], [8.232, 9.165, 7.534], [4.555, 10.809, 8.43], [6.652, 0.114, 6.056]], "Sn": [[5.531, 5.951, 2.614], [5.69, 7.035, 10.255], [5.029, 1.742, 8.544], [6.341, 9.965, 7.731]]}}, "run_times": ["melt and quench on the learned potential PET-MAD-S 1.6 (with VASP's single points, to correct its pressure), 5 runs (99 atoms): 3,275 to 10,967 s each on 16 vCPUs (AMD EPYC).", "r²SCAN+rVV10 relaxation in VASP, 6 runs (99 to 102 atoms): 576 to 3,316 s each on 16 vCPUs (AMD EPYC, Intel Xeon).", "r²SCAN response to a field in VASP, 4 runs (99 atoms): 2,724 to 3,618 s each on 16 vCPUs (AMD EPYC, Intel Xeon).", "r²SCAN+rVV10 force constants in VASP, 4 runs (99 atoms): 1,194 to 1,411 s each on 16 vCPUs (AMD EPYC).", "r²SCAN+rVV10 elastic constants in VASP, 6 runs (99 to 102 atoms): 1,351 to 2,676 s each on 16 vCPUs (AMD EPYC, Intel Xeon).", "HSE06 levels in VASP, 4 runs (99 atoms): 254 to 429 s each on 16 vCPUs (AMD EPYC).", "r²SCAN optical spectrum in VASP, 4 runs (99 atoms): 1,091 to 1,978 s each on 16 vCPUs (AMD EPYC, Intel Xeon).", "melt and quench on the learned potential PET-MAD-S 1.6 (102 atoms): 3,365 s on 16 vCPUs (AMD EPYC)."]}